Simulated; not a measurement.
{"formula": "Cs3Ce2NpTe6", "space_group": "C2/m", "property": "band gap", "method": {"name": "HSE06, without phonons or spin–orbit coupling", "program": "dft", "known_error": "We have no test on such magnets, and in our tests on four magnetic dioxides of actinides HSE06 missed the measured gap by 0.3 eV on average."}, "notes": ["Whether the gap is direct is judged in the zone of the magnetic cell, which is twice as large as the crystal's primitive cell and folds its bands.", "Spin–orbit coupling, which is left out, splits the 5f bands of neptunium, and may change this gap markedly.", "The remaining notes are on the crystal's structure and ground state.", "r²SCAN leaves the 4f electron of trivalent Ce at the Fermi level, which can make an insulator a metal. A partly filled 4f shell has several states in r²SCAN, and a calculation can end in one that is up to 0.1 eV per atom above the lowest.", "A partly filled 5f shell has several states in r²SCAN, and a calculation can end in one that is up to 0.1 eV per atom above the lowest, with another gap and another ranking of the magnetic orders.", "The ground state's moments on neptunium are the spins alone, without the orbital moments that spin–orbit coupling brings. The real moments on neptunium, and their order, may be quite different, or they may vanish.", "r²SCAN+rVV10 can choose the wrong magnetic order, or give one to a crystal that really has none."], "caution": "Some of these results are doubtful; see the notes after them.", "values": {"band_gap_eV": 1.93, "gap_type": "indirect", "least_direct_gap_eV": 2.18, "band_gap_with_spin_orbit_eV": null}, "structure": {"cell": {"a": 8.088, "b": 14.014, "c": 9.242, "beta": 106.96}, "sites": [["Cs", "2a", 0, 0, 0], ["Cs", "4g", 0, 0.3323, 0], ["Ce", "4h", 0, 0.1665, 0.5], ["Np", "2d", 0, 0.5, 0.5], ["Te", "4i", 0.2349, 0, 0.6963], ["Te", "8j", 0.2306, 0.3348, 0.6959]], "relaxed_in": "r²SCAN+rVV10", "starting_structure": "a calculated one from the Alexandria database"}, "ground_state": {"method": "r²SCAN+rVV10", "program": "dft", "energy_above_hull_meV_per_atom": 0, "band_gap_eV": 0.96, "band_gap_with_spin_orbit_eV": 0.88, "magnetic_order": "antiferromagnetic", "kind_of_order_is_decided_in_this_method": false}, "notes_on_the_results": {"notes": ["HSE06's state is the lower of two that were found with the d or f orbitals filled differently, by 2 meV per atom.", "HSE06 with spin–orbit coupling isn't set up here for magnets. The change that the coupling makes in r²SCAN+rVV10 would leave a gap of 1.85 eV, but what it does to this partly filled shell there needn't hold in HSE06.", "The remaining notes are on the crystal's structure and ground state.", "A run with spin–orbit coupling can settle in several states, so it was started both afresh and from the saved density of a run without the coupling. The start from the density gives the values with the coupling, since it ended 67 meV per Ce or Np atom below the fresh start, which had a gap of 0.62 eV. These starts can't rule out a still lower state. Each run that read the density was on the DFT code, and its time includes a repeat of the run that saved it."]}, "run_times": {"this_property": ["HSE06 single point with band energies, 2 runs (24 atoms, 9 k-points, bands at 5 k-points, spin-polarised): 28 min to 1.9 h each on 32 vCPUs (Intel Xeon).", "PBEsol+U single point, 2 runs (24 atoms, 3 k-points, spin-polarised): 98 s to 22 min each on 4 vCPUs (Intel Xeon).", "PBEsol+U search for the lowest filling of the orbitals (24 atoms, 3 k-points, spin-polarised, light settings): 14 min on 4 vCPUs (Intel Xeon).", "Together these used 80 vCPU-hours."]}}